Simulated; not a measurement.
{"formula": "ZnGaAlSe4", "space_group": "I-4", "property": "infrared spectrum", "method": {"name": "r²SCAN, from the harmonic vibrations at Γ and the Born charges", "program": "dft", "known_error": "In our tests of r²SCAN on 200 measured infrared and Raman lines of 41 crystals, half of the frequencies were within 1.6% and nine in ten within 7%, soft ones worst, but no intensity was compared with a measurement."}, "notes": ["By symmetry, the optical modes are 3A, seen in Raman spectra alone; and 5B + 5E, seen in both Raman and infrared spectra.", "Only a few kinds of bond are examined in naming a mode's motion, so it may also stretch others.", "The lines are at their harmonic, transverse frequencies. Stability away from Γ wasn't calculated. Intensities are areas, averaged over directions and for a mole of the formula as it's written. A relative one has the largest as 100, and is null where symmetry forbids the line. Brackets give the direction of the field that is absorbed. Only the main shares of the kinetic energy are given.", "The remaining notes are on the crystal's structure and ground state.", "The gap in r²SCAN is typically 20 to 30% too narrow, by our tests."], "structure": {"cell": {"a": 5.566, "c": 10.94}, "sites": [["Zn", "2a", 0, 0, 0], ["Ga", "2c", 0, 0.5, 0.25], ["Al", "2b", 0, 0, 0.5], ["Se", "8g", 0.2362, 0.2539, 0.6309]], "relaxed_in": "r²SCAN", "starting_structure": "a calculated one from the Open Quantum Materials Database"}, "values": {"infrared_active_lines": 10, "strongest_line_cm-1": 344, "its_intensity_km_per_mol": 656, "total_intensity_km_per_mol": 1727, "highest_polar_longitudinal_frequency_cm-1": 386, "lines": [{"frequency_cm-1": 83, "symmetry": "E (⊥ c)", "relative_intensity": 2, "raman_active": true, "kinetic_energy": "Se 59%, Zn 29%"}, {"frequency_cm-1": 103, "symmetry": "B (∥ c)", "relative_intensity": 0, "raman_active": true, "kinetic_energy": "Zn 44%, Se 42%"}, {"frequency_cm-1": 117, "symmetry": "E (⊥ c)", "relative_intensity": 0, "raman_active": true, "kinetic_energy": "Se 68%, Ga 17%"}, {"frequency_cm-1": 125, "symmetry": "B (∥ c)", "relative_intensity": 9, "raman_active": true, "kinetic_energy": "Se 67%, Ga 32%"}, {"frequency_cm-1": 140, "symmetry": "A", "relative_intensity": null, "raman_active": true, "kinetic_energy": "Se 100%"}, {"frequency_cm-1": 187, "symmetry": "A", "relative_intensity": null, "raman_active": true, "kinetic_energy": "Se 100%"}, {"frequency_cm-1": 194, "symmetry": "E (⊥ c)", "relative_intensity": 37, "raman_active": true, "kinetic_energy": "Zn 52%, Se 46%"}, {"frequency_cm-1": 208, "symmetry": "A", "relative_intensity": null, "raman_active": true, "kinetic_energy": "Se 100%"}, {"frequency_cm-1": 217, "symmetry": "B (∥ c)", "relative_intensity": 14, "raman_active": true, "kinetic_energy": "Se 61%, Zn 39%"}, {"frequency_cm-1": 230, "symmetry": "B (∥ c)", "relative_intensity": 25, "raman_active": true, "kinetic_energy": "Ga 50%, Se 49%", "motion": "stretches Ga–Se"}, {"frequency_cm-1": 246, "symmetry": "E (⊥ c)", "relative_intensity": 38, "raman_active": true, "kinetic_energy": "Ga 56%, Se 44%", "motion": "stretches Ga–Se"}, {"frequency_cm-1": 344, "symmetry": "E (⊥ c)", "relative_intensity": 100, "raman_active": true, "kinetic_energy": "Al 82%, Se 17%", "motion": "stretches Al–Se"}, {"frequency_cm-1": 368, "symmetry": "B (∥ c)", "relative_intensity": 39, "raman_active": true, "kinetic_energy": "Al 82%, Se 16%", "motion": "stretches Al–Se"}]}, "ground_state": {"method": "r²SCAN", "program": "dft", "energy_above_hull_meV_per_atom": 1, "magnetic_order": "none"}, "notes_on_the_results": {"notes": ["The Born charges, as means over directions and each element's atoms, are 2.06 for Zn, 2.62 for Ga, 2.51 for Al and −1.80 for Se. A line's dipole needn't follow from the mean Born charges, since their principal values run from −2.34 to −1.01 for Se."]}, "run_times": {"this_property": ["r²SCAN DFPT Γ-point phonons, permittivity and Born charges with their ground state (7 atoms, 5×5×5 k-mesh, further k-points of its own for the field's response): 26 s on 16 vCPUs (AMD EPYC)."]}}